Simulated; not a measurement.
{"formula": "YAgIn2", "space_group": "I4/mmm", "property": "plasma frequency and Fermi velocity", "method": {"name": "r²SCAN", "program": "The DFT code and BoltzTraP2 26.3.1", "known_error": "In our tests on 28 metals, its plasma frequencies missed the measured ones by 13% in the median and were mostly too high, most of all in the magnets Fe and FeSn, at 1.7 and 2.6 times the measured."}, "notes": ["BoltzTraP2 interpolated the bands from 712 irreducible k-points. The sums over the Fermi surface are at 300 K, without spin–orbit coupling. The plasma frequency is Drude's, unscreened. All electrons are taken to have one mean free path λ, which isn't calculated. Correlations that make electrons heavier are left out."], "values": {"plasma_frequency_eV": 4.71, "rms_fermi_velocity_1e5_m_per_s": 8.18, "resistivity_times_mean_free_path_1e-16_ohm_m2": 18.8, "lowest_plasma_frequency_eV": 3.57, "highest_plasma_frequency_eV": 5.19, "resistivity_times_mean_free_path_along_best_axis_1e-16_ohm_m2": 15.8, "resistivity_times_mean_free_path_along_worst_axis_1e-16_ohm_m2": 30.5}, "structure": {"cell": {"a": 4.686, "c": 16.754}, "sites": [["Y", "4e", 0, 0, 0.1297], ["Ag", "4d", 0, 0.5, 0.25], ["In", "4c", 0, 0.5, 0], ["In", "4e", 0, 0, 0.3541]], "relaxed_in": "r²SCAN", "starting_structure": "a calculated one from the Alexandria database"}, "ground_state": {"method": "r²SCAN", "program": "dft", "energy_above_hull_meV_per_atom": 2, "magnetic_order": "none"}, "notes_on_the_results": {"notes": ["The plasma frequency is 5.19 eV in the ab plane and 3.57 along c, with a root mean square of 4.71. On their own k-mesh, these sums have 0.29 states per eV and atom at the Fermi level.", "The resistivity times λ is 15.8 × 10⁻¹⁶ Ω m² in the ab plane and 30.5 along c, with a harmonic mean of 18.8."]}, "run_times": {"this_property": ["r²SCAN single point with band energies, 2 runs (8 atoms, 243 k-points): 14 s (bands at 48 k-points) and 29 s (bands at 108 k-points) on 4 vCPUs (AMD EPYC).", "r²SCAN single point with band energies, 5 runs (8 atoms, 243 k-points): from 14 s (bands at 264 k-points) to 21 s (bands at 320 k-points) on 16 vCPUs (AMD EPYC), summing to 87 s.", "BoltzTraP2, band interpolation and Boltzmann transport, 4 runs (8 atoms): from 12 s (5 bands, 108 irreducible k-points) to 15 s (5 bands, 264 irreducible k-points) on 4 vCPUs, summing to 53 s.", "Together these used 30 vCPU-minutes."]}}